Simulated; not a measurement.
{"fragment": "H", "formula": "H", "covered_by": "O*, 6 in the cell, or 6.0 a nm²", "face": "Rh(111)", "about": "Part of a network of reactions for the thermal atomic layer deposition of Rh on itself. The slab was cut from the crystal at rev-vdW-DF2's lattice (a = 3.811 Å), and is 6.6 Å thick, with its lowest 50% of atoms held. In rev-vdW-DF2's tests of this slab with Cl, CO and an adatom, a finer k-mesh than the energies' moved an energy of adsorption by up to 0.01 eV (0.6%), a wider cell (where the site was the same) by 0.04 eV (2.1%), and more held layers by 0.06 eV (3.0%), where the percentages are of those energies' mean size. The clean slab has no moment in rev-vdW-DF2, but r²SCAN+rVV10 has a magnetic state that is 3 meV an atom lower, which isn't used.", "method": "Plane-wave PAW DFT in our DFT code. rev-vdW-DF2 made the structures and vibrations, from starts that learned potentials proposed, and r²SCAN+rVV10, optB88-vdW and RPBE are single points on those structures. optB88-vdW is close kin to rev-vdW-DF2, so their agreement shows little. RPBE has no dispersion, so it binds large fragments too weakly, to the slab and to each other. A star marks what is adsorbed. Energies are electronic, with no zero-point energy unless they say so. PET-MAD ran with D3 dispersion. The slab is Rh64, with its lowest 32 atoms held, in a cell of 1.01 nm² by 20 Å, with a dipole correction. Its k-mesh is 2×2 shifted for structures and 3×3 shifted for energies, which are extrapolated from a Gaussian smearing of 0.2 eV. Each energy had a search for lower electronic states. rev-vdW-DF2's also tested for a magnet, and the other methods have spin only where it found one. In a bond or a structure the slab's atoms are marked (s) and the layer's (l), and z is from the slab's highest atom under the layer alone. Atoms count as bonded within 1.22 times the sum of their covalent radii plus 0.1 Å, and hollows of different stacking aren't told apart. Wavenumbers are with the slab held still, so by the reduced mass the stretch of a bond to one of its atoms is too low, by up to about half where that atom is much the lighter. The layer is held still too, so the stretch of a heavy atom's bond to one of its light atoms can be several times too low. The layer's copies are spectators, and whatever the equation names is added to them. Every structure has that same count, which stay whole on the slab but are arranged anew, and its energy is taken against the layer alone, as its own search arranged it, which needn't be the lowest way. What is added can squeeze the spectators into the rest of a small cell, which can cost more than on a wide face at this coverage. Only a metal atom that is added, bare or in a complex, may bond to spectators, and not if one of its ligands is their like. Any other bond to one counts as another species, and so as another step. Whether such a layer would form, or last at a process's temperature, isn't tested here.", "the_layer_alone_in_rev-vdW-DF2": {"copies_by_their_bonds": {"O to 3 Rh": 6}}, "known_errors": ["Against 9 binding energies of H, O and small molecules on Ru, Rh and Ir, derived from measurements, the mean absolute error was 0.33 eV (29% of the mean size) in rev-vdW-DF2, 0.49 (43%) in r²SCAN+rVV10, 0.33 (29%) in optB88-vdW and 0.29 (25%) in RPBE. In rev-vdW-DF2, all of them were too strong. RPBE's error is mostly that of NH₃ and two alkanes, which it binds too weakly or not at all. In rev-vdW-DF2, 7 differences between them of over 0.2 eV (0.61 on average) were 25% off, and 100% had the right sign. So rev-vdW-DF2 missed our pass mark (0.2 eV and 25%, with differences under 50% off and 85% right in sign). Trends between faces are barely tested. No measured case had a halogen, a precursor or a large ligand, or was on Mo or a compound.", "That check is of clean faces. Among spectators only two values were checked, water's binding among O on Ru and CO's barrier to burning among O on Rh (with 0.44 of a layer, against the measured 0.5), and the mean absolute error was 0.18 eV (20% of the mean size) in rev-vdW-DF2, 0.33 (37%) in r²SCAN+rVV10, 0.18 (21%) in optB88-vdW and 0.27 (30%) in RPBE. These are too few for a pass.", "A lower arrangement may exist. A fragment that is no step's reactant has seldom had such a start.", "Of 161 random states and tops on covered faces, a search twice as long from another seed found one lower by over 0.1 eV for 29 (18%), by 1.12 eV at most, and only a higher one for 25. It found one for 1 of the 2 that had none.", "In 14 random cases with no spin in the narrower cells, VASP's r²SCAN+rVV10 gave the saddles' heights over their two ends within 0.008 eV of this program's on average (1.0% of their mean size), and 0.04 eV at worst."], "search": "The learned potential PET-MAD relaxed 56 starts, and then 32 changes to the lowest. Another learned potential relaxed the lowest again. DFT relaxed 3 of the proposed structures.", "reaction": "0.5 H2(g) → H*", "its_energy_eV": {"covered": {"rev-vdW-DF2": -0.31, "r²SCAN+rVV10": -0.42, "optB88-vdW": -0.24, "RPBE": -0.13, "range": "0.29 eV, 105% of their mean size (0.18 eV without RPBE)", "signs": "agree"}, "clean": {"rev-vdW-DF2": -0.52, "r²SCAN+rVV10": -0.64, "optB88-vdW": -0.46, "RPBE": -0.37}}, "rise_from_the_clean_face_eV": {"rev-vdW-DF2": 0.21, "r²SCAN+rVV10": 0.21, "optB88-vdW": 0.22, "RPBE": 0.24, "range": "0.03 eV, 14% of their mean size (0.01 eV without RPBE)", "signs": "agree"}, "in_rev-vdW-DF2": {"bonded": "H to 3 Rh", "bonded_on_the_clean_face": "H to 3 Rh", "bonds_to_the_slab_Å": {"H1–Rh(s)": [1.82, 1.83, 1.84]}, "bader_charge_e": -0.12, "work_function_eV": {"the_layer_alone": 6.18, "with_it": 6.18}, "wavenumbers_cm-1": "740 865 1147", "to_the_nearest_spectators_Å": ["H1–O(l) 2.71", "H1–O(l) 2.73", "H1–O(l) 4.03"], "structure_Å": "H1 0.00 0.00 0.83; Rh(s) 0.03 -1.58 -0.08; Rh(s) -1.34 0.75 -0.17; Rh(s) 1.37 0.77 -0.10; O(l) -1.37 -2.31 1.14; O(l) 1.38 2.34 1.16; O(l) 3.95 -0.77 1.11"}, "run_times": ["a search for a fragment's layers with the learned potential PET-MAD (84 atoms): 712 s on 16 vCPUs (AMD EPYC).", "anneals by molecular dynamics, and relaxations with a learned potential, and not DFT (70 atoms): 103 s on one shared H100.", "relaxations with a learned potential, and not DFT, 2 runs (70 to 71 atoms): 1 s each on one shared H100.", "rev-vdW-DF2 relaxation of a slab in our DFT code, 7 runs (70 to 71 atoms): 34 to 157 s each on 16 vCPUs (AMD EPYC, Intel Xeon).", "rev-vdW-DF2 single point on a slab in our DFT code, with a search for lower electronic states, 4 runs (70 to 71 atoms): 15 to 441 s each on 16 vCPUs (AMD EPYC, Intel Xeon).", "a search for a fragment's poses with the learned potential PET-MAD (65 atoms): 43 s on 16 vCPUs (AMD EPYC).", "a search for a fragment's poses among spectators with the learned potential PET-MAD (71 atoms): 102 s on 16 vCPUs (AMD EPYC).", "r²SCAN+rVV10 single point on a slab in our DFT code, with a search for lower electronic states, 2 runs (70 to 71 atoms): 129 to 130 s each on 16 vCPUs (AMD EPYC).", "optB88-vdW single point on a slab in our DFT code, with a search for lower electronic states, 2 runs (70 to 71 atoms): 41 to 44 s each on 16 vCPUs (AMD EPYC).", "RPBE single point on a slab in our DFT code, with a search for lower electronic states, 2 runs (70 to 71 atoms): 27 to 40 s each on 16 vCPUs (AMD EPYC).", "rev-vdW-DF2 force constants of an adsorbate by finite differences in our DFT code (71 atoms): 69 s on 16 vCPUs (AMD EPYC)."]}